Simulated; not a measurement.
{"formula": "Y3Cu", "space_group": "Pnma", "property": "electric field gradients and quadrupole couplings", "method": {"name": "r²SCAN", "program": "dft", "known_error": "In our tests on 74 crystals, none a known magnet or with a U, 83 quadrupole couplings lay typically 10% from the measured ones, but small ones can be far off, and in four salts with nearly degenerate d orbitals Fe's Mössbauer splittings were mostly 1.6 to 3 times too large."}, "notes": ["The gradients are for atoms at rest. Vzz is the tensor's principal value of largest size. A coupling is the size of eQVzz/h, for the isotope's tabulated quadrupole moment Q (Stone, IAEA, INDC(NDS)-0833, 2021). A site's number counts its element's sites in the structure's order.", "The gradients are those of the magnetic state, whose order, uneven filling of the orbitals or slight distortion can give a site a gradient or an asymmetry that the structure's symmetry forbids. Where it makes a site's atoms differ, the largest is given. An NQR line leaves out the hyperfine field of that order, which would split it."], "caution": "Some of these results are doubtful; see the notes after them.", "structure": {"cell": {"a": 6.949, "b": 9.817, "c": 6.479}, "sites": [["Y", "4c", 0.0249, 0.25, 0.1397], ["Y", "8d", 0.1819, 0.0638, 0.6807], ["Cu", "4c", 0.394, 0.25, 0.9443]], "relaxed_in": "r²SCAN", "starting_structure": "a calculated one from the Alexandria database"}, "values": {"sites": {"Y1": {"Vzz_1e21_V_per_m2": -3.65, "asymmetry": 0.33}, "Y2": {"Vzz_1e21_V_per_m2": 3.46, "asymmetry": 0.77}, "Cu": {"Vzz_1e21_V_per_m2": 5.44, "asymmetry": 0.2, "Vzz_axis": "at 51° to its shortest bond (to Y)", "isotope": "63Cu", "quadrupole_coupling_size_MHz": 29.0, "highest_NQR_line_MHz": 14.6}}}, "ground_state": {"method": "r²SCAN", "program": "dft", "energy_above_hull_meV_per_atom": 12, "magnetic_order": "ferromagnetic"}, "notes_on_the_results": {"notes": ["By Löwdin's projections, Cu's d orbitals hold 9.67 electrons, and dxy + dx²−y² − (dxz + dyz)/2 − dz² is 0.00, with z along the axis of Vzz. These counts move charge from anions to cations, so they compare only between sites with like neighbours, and to about 0.03 electron. A positive imbalance makes Vzz more positive, but uneven p orbitals, which aren't counted, often outweigh it.", "At Y1 and Y2, a coarser mesh of k-points may change the gradient by up to a quarter, or by 0.04 × 10²¹ V/m² where it is small.", "The remaining notes are on the crystal's structure and ground state.", "DFT often gives a metal weak moments that the real one lacks, so this one's may not be real."]}, "run_times": {"this_property": ["r²SCAN single point with electric field gradients, 2 runs (16 atoms, spin-polarised): 52 s (192 k-points) and 2.3 min (420 k-points) on 16 vCPUs (AMD EPYC).", "r²SCAN single point (16 atoms, 192 k-points, spin-polarised): 76 s on 16 vCPUs (AMD EPYC).", "Together these used 70 vCPU-minutes."]}}